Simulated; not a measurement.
{"material": "amorphous Si₇₇Ti₁₂P₁₁ oxide", "family": "silicate glasses and oxynitrides", "design": {"base": "Si", "second": "Ti", "second_percent": 12, "third": "P", "third_percent": 11, "fourth": null, "fourth_percent": 0, "nitrogen": 0}, "nominal_atomic_percent": {"O": 67.27, "P": 3.6, "Si": 25.2, "Ti": 3.93}, "method": "One cell of this glass, which learned potentials quenched from the melt and DFT then relaxed. One cell's values scatter about the glass's. Springs kept the hot anions from pairing. So fast a quench leaves more disorder than a real glass has, and the composition may really crystallise or unmix. VASP then calculated the cells in r²SCAN+rVV10 at one k-point, without spin. A cell counts as relaxed if no force is over 0.15 eV/Å. A learned potential proposes how the ions follow a strain or a field, and directions in which it slides are pinned. That can leave one cell's modulus a fifth too high. The moduli are Voigt's averages, an upper bound. Neighbours are counted within 1.32 times the cation's usual distance to its three nearest anions, and their means are over the cations. The mean bond length averages each kind of bond's median. The formation energy is from the elements' crystals and molecules, whose runs had their own cutoff and k-meshes, with no correction. The electrons' responses are plain r²SCAN's. The spectrum is of independent electrons on a finer mesh, with the empty bands raised by HSE06's shift. Tauc's line is fitted where α is 30,000 to 100,000 per cm, and no gap is given where it ends well below the cells' lowest transitions. The index is at 633 nm, from ε∞ in a finite field, with that spectrum's dispersion.", "check_against_measurements": {"summary": "Against measurements on dense films and bulk glasses of oxides and oxynitrides, this method's mean error, and its root-mean-square error in a change, were: density 1% low and 5% (45 cases); Young's modulus 18% low and 21% (29 cases); index 1% high and 3% (34 cases); dielectric constant κ 3% low and 37% (76 cases); Tauc gap 13% low and 23% (31 cases, and 1 with no value). Over amorphous materials of all sorts, they were 1% high and 2% for 50 bond lengths, and 1% high and 13% for 53 coordination numbers. No formation energy or thermal conductivity was compared.", "properties": {"density": {"bar": "met", "least_change_taken_as_resolved": "12%"}, "Young's modulus": {"bar": "missed, with an error in a change of 21% (23% among films), against a bar of 11% and 64% for predicting no change", "least_change_taken_as_resolved": "26%"}, "refractive index": {"bar": "missed, with an error in a change of 4.1% among films, against a bar of 3.5% and 19% for predicting no change", "least_change_taken_as_resolved": "7%"}, "dielectric constant κ": {"bar": "missed, with an error in a change of 37% (45% among films), against a bar of 15% and 90% for predicting no change", "least_change_taken_as_resolved": "57%"}, "Tauc gap": {"bar": "missed, with an error in a change of 23%, against a bar of 9% and 39% for predicting no change", "least_change_taken_as_resolved": "26%"}, "mean bond length": {"bar": "missed, with an error in a change of 2.7% among films, against a bar of 2% and 22% for predicting no change", "least_change_taken_as_resolved": "4%"}, "mean coordination number": {"bar": "missed, with an error in a change of 13% (15% among films), against a bar of 10% and 69% for predicting no change", "least_change_taken_as_resolved": "17%"}}}, "atoms_in_the_cell": {"O": 67, "P": 2, "Si": 26, "Ti": 5}, "density_g_per_cm3": 2.444, "youngs_modulus_gpa": 66.389, "mean_coordination": 4.121, "mean_bond_length_angstrom": 1.657, "formation_energy_ev_per_atom": -2.962, "static_dielectric_constant": 4.666, "refractive_index": 1.569, "tauc_gap_ev": 5.528, "bulk_modulus_gpa": 42.367, "shear_modulus_gpa": 26.795, "electronic_dielectric_constant": 2.417, "hse06_gap_between_levels_at_gamma_ev": 4.717, "failures": [], "structure_from_the_learned_potential": {"cubic_cell_side_angstrom": 11.237, "positions_angstrom": {"O": [[5.175, 2.469, 4.297], [0.819, 4.259, 6.047], [7.953, 7.401, 10.502], [0.26, 6.793, 7.794], [4.075, 7.274, 6.458], [2.769, 8.961, 8.145], [9.165, 7.892, 1.604], [1.302, 6.042, 10.02], [8.494, 7.279, 7.895], [10.141, 6.364, 9.765], [2.875, 0.329, 7.115], [4.588, 8.752, 10.198], [7.937, 3.84, 0.231], [8.997, 4.689, 2.495], [8.79, 10.921, 1.862], [0.069, 4.144, 3.541], [2.499, 2.926, 7.522], [1.283, 1.925, 10.257], [6.765, 8.718, 1.138], [6.837, 0.177, 8.241], [6.501, 10.575, 3.006], [10.866, 8.854, 3.508], [6.147, 0.257, 5.688], [10.142, 8.295, 5.981], [3.873, 1.478, 9.239], [9.58, 3.334, 5.254], [6.52, 3.772, 2.442], [2.367, 9.705, 11.182], [8.246, 1.286, 3.938], [11.035, 6.391, 2.541], [4.893, 9.87, 7.294], [7.853, 2.364, 9.205], [4.244, 2.4, 0.886], [6.858, 7.032, 5.945], [1.851, 2.829, 1.699], [7.152, 6.116, 1.371], [10.702, 1.435, 1.606], [6.22, 0.966, 10.689], [0.611, 1.717, 6.09], [11.074, 10.523, 11.061], [5.915, 8.093, 3.559], [11.202, 3.052, 8.264], [8.523, 11.155, 10.286], [4.39, 9.351, 1.655], [11.082, 0.471, 8.248], [7.22, 2.629, 5.93], [7.377, 9.296, 6.854], [3.901, 4.208, 2.694], [4.842, 2.135, 6.898], [5.516, 5.15, 4.443], [7.944, 5.036, 9.146], [9.273, 1.023, 6.391], [3.53, 7.229, 4.088], [3.105, 7.258, 0.481], [2.83, 9.419, 5.576], [11.012, 4.295, 0.839], [5.768, 3.714, 9.984], [10.29, 5.855, 5.466], [1.356, 7.233, 5.583], [0.478, 8.34, 1.095], [0.461, 8.376, 9.72], [10.119, 1.912, 10.472], [6.13, 7.61, 8.279], [3.066, 4.649, 0.165], [8.734, 10.01, 4.387], [3.721, 6.354, 9.326], [11.074, 10.572, 5.635]], "P": [[0.265, 6.913, 9.318], [7.18, 7.783, 7.196]], "Si": [[7.776, 7.526, 0.874], [7.644, 4.588, 1.637], [5.82, 1.882, 5.659], [2.859, 7.78, 5.438], [7.391, 3.727, 9.941], [0.99, 3.002, 7.007], [11.224, 1.763, 9.295], [7.426, 0.827, 9.598], [0.819, 9.294, 11.101], [8.61, 2.061, 5.331], [8.057, 11.028, 3.285], [3.522, 1.707, 7.705], [10.821, 0.589, 6.626], [10.659, 7.901, 2.215], [10.181, 9.465, 4.848], [11.119, 7.035, 6.176], [3.263, 10.017, 7.018], [6.332, 10.569, 7.003], [8.55, 6.494, 9.345], [10.788, 4.363, 5.039], [5.277, 3.877, 3.472], [2.869, 6.051, 10.669], [3.224, 3.548, 1.389], [5.856, 9.212, 2.383], [3.676, 8.797, 0.304], [10.6, 4.862, 2.272]], "Ti": [[9.731, 0.339, 0.424], [5.242, 6.891, 4.757], [4.279, 7.92, 8.583], [0.406, 2.546, 0.616], [4.929, 2.173, 10.51]]}}, "structure_relaxed_by_dft": {"cubic_cell_side_angstrom": 11.264, "positions_angstrom": {"O": [[5.207, 2.483, 4.307], [0.826, 4.251, 6.058], [7.984, 7.428, 10.527], [0.269, 6.822, 7.822], [4.099, 7.306, 6.47], [2.783, 8.973, 8.161], [9.184, 7.912, 1.608], [1.301, 6.074, 10.047], [8.503, 7.294, 7.908], [10.163, 6.377, 9.77], [2.881, 0.321, 7.135], [4.594, 8.777, 10.212], [7.955, 3.839, 0.234], [9.022, 4.694, 2.498], [8.832, 10.949, 1.879], [0.067, 4.161, 3.552], [2.5, 2.916, 7.549], [1.288, 1.942, 10.284], [6.782, 8.733, 1.142], [6.85, 0.186, 8.266], [6.524, 10.607, 3.004], [10.876, 8.865, 3.525], [6.173, 0.256, 5.705], [10.165, 8.305, 5.998], [3.9, 1.466, 9.251], [9.608, 3.336, 5.262], [6.542, 3.788, 2.448], [2.362, 9.717, 11.199], [8.273, 1.282, 3.958], [11.06, 6.408, 2.538], [4.906, 9.897, 7.312], [7.889, 2.372, 9.227], [4.238, 2.406, 0.89], [6.877, 7.07, 5.954], [1.847, 2.864, 1.707], [7.179, 6.126, 1.36], [10.724, 1.453, 1.605], [6.254, 0.989, 10.72], [0.61, 1.706, 6.119], [11.105, 10.57, 11.078], [5.916, 8.126, 3.557], [11.23, 3.056, 8.285], [8.555, 11.189, 10.306], [4.406, 9.39, 1.638], [11.103, 0.474, 8.279], [7.242, 2.628, 5.95], [7.392, 9.319, 6.894], [3.925, 4.217, 2.696], [4.844, 2.127, 6.898], [5.544, 5.167, 4.454], [7.957, 5.051, 9.178], [9.296, 1.028, 6.417], [3.544, 7.229, 4.108], [3.111, 7.283, 0.476], [2.845, 9.434, 5.59], [11.028, 4.312, 0.838], [5.787, 3.701, 10.011], [10.324, 5.86, 5.498], [1.363, 7.248, 5.606], [0.462, 8.381, 1.1], [0.441, 8.393, 9.756], [10.146, 1.92, 10.501], [6.145, 7.625, 8.299], [3.07, 4.671, 0.169], [8.747, 10.027, 4.405], [3.721, 6.369, 9.343], [11.084, 10.586, 5.664]], "P": [[0.259, 6.933, 9.342], [7.19, 7.805, 7.215]], "Si": [[7.799, 7.544, 0.873], [7.668, 4.598, 1.638], [5.84, 1.882, 5.671], [2.87, 7.793, 5.457], [7.413, 3.732, 9.968], [0.993, 2.998, 7.025], [11.252, 1.769, 9.321], [7.453, 0.836, 9.618], [0.808, 9.324, 11.128], [8.636, 2.065, 5.352], [8.081, 11.052, 3.3], [3.531, 1.7, 7.72], [10.843, 0.58, 6.653], [10.678, 7.921, 2.222], [10.196, 9.479, 4.868], [11.152, 7.05, 6.199], [3.272, 10.037, 7.034], [6.349, 10.598, 7.029], [8.565, 6.513, 9.365], [10.817, 4.369, 5.055], [5.3, 3.892, 3.482], [2.874, 6.073, 10.692], [3.231, 3.566, 1.393], [5.869, 9.246, 2.376], [3.683, 8.824, 0.292], [10.625, 4.875, 2.282]], "Ti": [[9.754, 0.347, 0.429], [5.261, 6.915, 4.759], [4.293, 7.935, 8.604], [0.408, 2.569, 0.616], [4.937, 2.169, 10.541]]}}, "run_times": ["melt and quench on the learned potential PET-MAD-S 1.6 (with VASP's single points, to correct its pressure), 6 runs (100 to 101 atoms): 6,220 to 9,003 s each on 4 vCPUs (AMD EPYC).", "r²SCAN+rVV10 relaxation in VASP, 6 runs (100 to 101 atoms): 393 to 1,354 s each on 16 vCPUs (AMD EPYC, Intel Xeon).", "r²SCAN response to a field in VASP, 4 runs (100 to 101 atoms): 845 to 2,644 s each on 16 vCPUs (AMD EPYC, Intel Xeon).", "r²SCAN response to a field in VASP (again, by damped steps, as the Born charges had missed their sum rule), 3 runs (100 to 101 atoms): 1,077 to 2,453 s each on 16 vCPUs (AMD EPYC, Intel Xeon).", "r²SCAN+rVV10 force constants in VASP, 4 runs (100 to 101 atoms): 488 to 1,063 s each on 16 vCPUs (AMD EPYC, Intel Xeon).", "r²SCAN+rVV10 elastic constants in VASP, 6 runs (100 to 101 atoms): 833 to 1,657 s each on 16 vCPUs (AMD EPYC, Intel Xeon).", "HSE06 levels in VASP, 4 runs (100 to 101 atoms): 144 to 193 s each on 16 vCPUs (AMD EPYC, Intel Xeon).", "r²SCAN optical spectrum in VASP, 4 runs (100 to 101 atoms): 441 to 672 s each on 16 vCPUs (AMD EPYC, Intel Xeon)."]}